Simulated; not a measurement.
{"formula": "AcMgOsO6", "space_group": "P312", "property": "orbital make-up of the electronic states", "method": {"name": "r²SCAN, with Löwdin's projections of the states", "program": "our DFT code", "known_error": "In our tests on 61 crystals, our DFT code and VASP agreed within 0.05 eV on a centre and 1 point on a share nine times in ten, but another choice of orbitals often changes a share by 10 to 60% of itself, and typically moves a centre by 0.1 eV, or by 0.3 for an early metal's d and 0.7 for a metal's p."}, "notes": ["Our DFT code projects the states on free atoms' orbitals, made orthogonal by Löwdin's method, and our own script averages over energy, so counts and shares are approximate.", "A shell's centre is the mean energy of the middle 80% of its filled states, over all its element's atoms, and its marks are the means around their 10% and 90% points. Its count includes its share of the bonds, so a formally empty shell has one too.", "What a shell has below the lowest energy that is counted, as in the 2s bands of N, O and F, is left out, so its count can be short.", "Energies are from the valence-band top, and states are counted down to −12 eV. A shell may have gaps between its marks, so its centre is a mean and needn't be a level. Weight in a distant band can pull a mark far out, and the centre too.", "The shares of the highest filled and the lowest empty state are means over any states that are degenerate with them. Those within 0.3 eV can differ, since a flatter band nearby can outweigh that state.", "The rest of the states lies in shells that aren't named, such as most elements' outer s, or in no orbital, as between the atoms. Most metals' empty p shells aren't projected on, so their neighbours' counts and shares take in part of that weight.", "The d shell of Ac is wide enough to take in part of the neighbours' states, so its weight in the filled states can be too high.", "The f shell of Ac is empty in the free atom, so its count is mixed in from other states, and its weight in the filled states depends much on the projection.", "These states are calculated without spin–orbit coupling, which would split Os 5d, and could mix or swap the make-up of the band edges.", "The remaining notes are on the crystal's structure and ground state.", "The magnetic orders were compared without spin–orbit coupling, which is strong on Os, and can change which is lowest.", "r²SCAN can choose the wrong magnetic order, or give one to a crystal that really has none."], "caution": "The crystal's structure or ground state is in some doubt; see the notes after the results.", "structure": {"cell": {"a": 5.234, "c": 5.278}, "sites": [["Mg", "1a", 0, 0, 0], ["Ac", "1d", "1/3", "2/3", 0.5], ["Os", "1e", "2/3", "1/3", 0], ["O", "6l", 0.357, 0.0562, 0.7961]], "relaxed_in": "r²SCAN", "starting_structure": "a calculated one from the Alexandria database"}, "values": {"filled_shells": {"Ac 6d": {"electrons_per_atom": 1.0, "centre_eV": -4.3, "lower_mark_eV": -7.1, "upper_mark_eV": -1.9}, "Ac 5f": {"electrons_per_atom": 0.4, "centre_eV": -3.67, "lower_mark_eV": -6.7, "upper_mark_eV": -2.0}, "Os 5d": {"electrons_per_atom": 4.8, "centre_eV": -6.51, "lower_mark_eV": -7.2, "upper_mark_eV": -2.2}, "O 2p": {"electrons_per_atom": 4.8, "centre_eV": -3.7, "lower_mark_eV": -6.8, "upper_mark_eV": -2.1}}, "shares_within_0.3_eV_of_the_valence_band_top_percent": {"O 2p": 46, "Os 5d": 45, "Ac 6d": 4, "Ac 5f": 1, "the rest": 3}, "shares_within_0.3_eV_of_the_conduction_band_bottom_percent": {"Os 5d": 46, "O 2p": 45, "Ac 6d": 3, "Ac 5f": 1, "the rest": 4}, "shares_of_the_highest_filled_state_percent": {"O 2p": 52, "Os 5d": 42, "Ac 6d": 3, "Ac 5f": 1, "the rest": 2}, "shares_of_the_lowest_empty_state_percent": {"Os 5d": 50, "O 2p": 40, "Ac 6d": 8, "Ac 5f": 1, "the rest": 2}}, "ground_state": {"method": "r²SCAN", "program": "our DFT code", "energy_above_hull_meV_per_atom": 9, "magnetic_order": "antiferromagnetic", "kind_of_order_is_decided_in_this_method": false}, "notes_on_the_results": {"notes": ["The remaining notes are on the crystal's structure and ground state.", "The magnetic order is undecided, since the lowest states are too close to rank with confidence.", "The Os ions lie on a symmetry axis and, by a rough count from the net moment, may have their d level partly filled. Uniform strains that split it led to no clearly lower state, but no run started from a Jahn–Teller distortion that alternates from ion to ion. So r²SCAN could have missed a gap that needs such a distortion, or an order of the orbitals or charges.", "Without a U, the gap in r²SCAN of a compound with moments on an open d shell can be several times too narrow."]}, "run_times": {"this_property": ["Our DFT code, r²SCAN single point with density of states (18 atoms, 256 k-points, 864-point k-mesh for the density of states, spin-polarised): 29 s on 16 vCPUs (AMD EPYC)."]}}